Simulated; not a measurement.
{"formula": "C6H10N2Na2O10S2Zn", "space_group": "P2_1/c", "property": "refractive index and optical absorption", "method": {"name": "r²SCAN+rVV10 by independent particles, moved to HSE06's gap, without excitons, local fields, phonons or spin–orbit coupling", "program": "dft", "known_error": "In our tests on 54 crystals with direct gaps over 1.2 eV, it missed the refractive index measured below the gap by 3% on average, while Abbe numbers were about a quarter too high, and absorption near the edge was often only half the measured."}, "notes": ["The onsets share the error of HSE06's gap. In our tests on 19 crystals other than halides to which it gave over 6 eV, HSE06 missed the measured gap, mostly an edge of absorption, by 0.65 eV on average, and was usually too narrow.", "The remaining notes are on the crystal's structure and ground state.", "The gap in r²SCAN+rVV10 is typically 20 to 30% too narrow, by our tests."], "values": {"refractive_index_at_long_wavelengths": 1.59, "electronic_permittivity": 2.52, "refractive_index_at_589_nm": 1.6, "refractive_index_at_589_nm_by_polarisation": {"along b": 1.56, "at 46° from a": 1.59, "at 38° from c": 1.65}, "birefringence_at_long_wavelengths": 0.082, "birefringence_at_589_nm": 0.087, "abbe_number": 66, "onset_of_direct_absorption_at_1_per_μm_eV": 6.46, "onset_above_band_gap_eV": 0.3, "onset_of_direct_absorption_at_10_per_μm_eV": 7.5, "direct_absorption_at_589_nm_per_μm": 0, "efficiency_of_an_ideal_solar_cell_0.5_μm_thick_by_direct_absorption_percent": 0.0}, "structure": {"cell": {"a": 13.081, "b": 6.123, "c": 8.432, "beta": 98.59}, "sites": [["Na", "4e", 0.466, 0.1207, 0.3062], ["Zn", "2a", 0, 0, 0], ["C", "4e", 0.0643, 0.6054, 0.2037], ["C", "4e", 0.1638, 0.5098, 0.2996], ["C", "4e", 0.2377, 0.6999, 0.3465], ["O", "4e", 0.0183, 0.0951, 0.2368], ["O", "4e", 0.0745, 0.6919, 0.0725], ["O", "4e", 0.3583, 0.5078, 0.5795], ["O", "4e", 0.3962, 0.0385, 0.8059], ["O", "4e", 0.4299, 0.6911, 0.9421], ["N", "4e", 0.1416, 0.1127, 0.9402], ["H", "4e", 0.1212, 0.2319, 0.4048], ["H", "4e", 0.2051, 0.1161, 0.0258], ["H", "4e", 0.198, 0.0955, 0.7165], ["H", "4e", 0.2098, 0.6983, 0.9376], ["H", "4e", 0.2456, 0.7027, 0.7408], ["S", "4e", 0.3645, 0.6123, 0.425]], "relaxed_in": "r²SCAN+rVV10", "starting_structure": "a measured one from the Crystallography Open Database"}, "ground_state": {"method": "r²SCAN+rVV10", "program": "dft", "energy_above_hull_meV_per_atom": 138, "magnetic_order": "none"}, "notes_on_the_results": {"notes": ["Every transition is moved up by 1.37 eV, which makes the least direct gap 6.16 eV, as in HSE06. That is also its band gap.", "The transition across r²SCAN+rVV10's least direct gap, at Γ, is forbidden or nearly so: its Kane energy 2|p|²/m is under 0.01 eV. The first transition at that point whose mean Kane energy is 1 eV or more lies 1.50 eV higher.", "Direct absorption that is under 1 per μm, but can still matter in a thick piece, begins at the least direct gap of 6.16 eV.", "Some polarisation reaches 1 per μm at 6.44 eV, and at 6.58 eV all of them do, a spread of 0.14 eV. The first polarisation lies at 16° from c and the last nearly perpendicular to the bc plane, 79° apart.", "Up to 13 eV, the mean ε₂, smoothed by 0.1 eV, has peaks of 1.3 at 8.1 eV and 2.7 at 11.0 eV."]}, "run_times": {"this_property": ["HSE06 single point with band energies (66 atoms, 12 k-points, bands at 6 k-points): 31 s on 32 vCPUs (AMD EPYC).", "r²SCAN+rVV10 single point with independent-particle optics (66 atoms, 32 k-points, 16-point k-mesh for the optics, 307 bands, k·p interpolation between the k-points): 58 s on 16 vCPUs (AMD EPYC).", "r²SCAN+rVV10 single point with independent-particle optics (66 atoms, 32 k-points, 1 k-point for the optics, 108 empty bands): 42 s on 16 vCPUs (AMD EPYC).", "Together these used 43 vCPU-minutes."]}}